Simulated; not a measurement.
{"formula": "MgMn3O7", "space_group": "R-3", "property": "effective masses", "method": {"name": "r²SCAN+U without spin–orbit coupling or phonons, as the bare bands' conductivity masses, averaged over each edge's carriers at 300 K", "program": "The DFT code and BoltzTraP2 26.3.1"}, "notes": ["A carrier's mass is the harmonic mean over directions.", "The distance to the next band is the least at one k-point, among the states within 0.1 eV of the edge.", "A density-of-states mass is that of one band with both spins which would hold as many carriers.", "The moments are held in their order, which a real crystal may have lost at 300 K. Another order, even of nearly the same energy, can halve or double a heavy mass.", "These masses can depend strongly on the U, and with the same U two codes differed by a quarter in one of our tests. Real carriers in such a crystal may hop as small polarons, which are left out.", "Coordinates of k are in the reciprocal axes of the conventional cell.", "The remaining notes are on the crystal's structure and ground state.", "In our tests on oxides, the gap in r²SCAN with a U missed measured ones by 0.5 eV on average, and was about as often too wide as too narrow.", "r²SCAN+U can choose the wrong magnetic order, or give one to a crystal that really has none."], "caution": "Some of these results are doubtful; see the notes after them.", "values": {"electron_mass_mₑ": 1.8, "electron_masses_by_direction_mₑ": {"in the ab plane": 1.6, "along c": 2.8}, "electron_density_of_states_mass_mₑ": 3.4, "effective_density_of_conduction_states_at_300_K_per_cm3": 1.6e+20, "conduction_bottom_at": "near k = (0.3, 0.11, 0.02)", "distance_to_the_next_conduction_band_of_its_spin_eV": 0.03, "distance_to_the_conduction_bottom_of_the_other_spin_eV": 0.5, "hole_mass_mₑ": 5.9, "hole_masses_by_direction_mₑ": {"in the ab plane": 5.5, "along c": 7.1}, "hole_density_of_states_mass_mₑ": 6.1, "effective_density_of_valence_states_at_300_K_per_cm3": 3.7e+20, "valence_top_at": "zone-boundary point k = (0, 0.5, 1)", "distance_to_the_next_valence_band_of_its_spin_eV": 0.03, "distance_to_the_valence_top_of_the_other_spin_eV": 0.27}, "structure": {"cell": {"a": 7.538, "c": 14.556}, "sites": [["Mg", "6c", 0, 0, 0.1299], ["Mn", "18f", 0.0502, 0.2449, 0.6649], ["O", "6c", 0, 0, 0.2664], ["O", "18f", 0.045, 0.2391, 0.3996], ["O", "18f", 0.0537, 0.258, 0.9291]], "relaxed_in": "r²SCAN+U (U = 1.7 eV on Mn)", "starting_structure": "a guess, made by putting other elements into another crystal's structure, and relaxing or resizing it with learned potentials"}, "ground_state": {"method": "r²SCAN+U", "program": "dft", "energy_above_hull_meV_per_atom": 33, "magnetic_order": "ferromagnetic"}, "notes_on_the_results": {"on_the_method": {"known_error": "We have no test on magnets or on bands as narrow as its holes', whose masses depend strongly on the functional and the U, and whose real carriers often hop as small polarons."}}, "run_times": {"this_property": ["r²SCAN+U single point with band energies, 6 runs (22 atoms, 162 k-points, spin-polarised): from 11 s (bands at 1 k-point) to 66 s (bands at 320 k-points) on 16 vCPUs (AMD EPYC), summing to 4.0 min.", "BoltzTraP2, band interpolation and Boltzmann transport (22 atoms, 13 bands, 578 irreducible k-points): 14 s on 4 vCPUs (AMD EPYC).", "Together these used 65 vCPU-minutes."]}}